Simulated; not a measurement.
{"formula": "Rb2SrCdP2", "space_group": "Pmc2_1", "property": "effective masses", "method": {"name": "r²SCAN+rVV10 without spin–orbit coupling or phonons, as the bare bands' conductivity masses, averaged over each edge's carriers at 300 K", "program": "The DFT code and BoltzTraP2 26.3.1", "known_error": "In our tests against HSE06 with spin–orbit coupling, r²SCAN's mean masses were 8% off for the electrons of 12 semiconductors and 13% off for the holes of nine, which were mostly too light."}, "notes": ["A carrier's mass is the harmonic mean over directions.", "The distance to the next band is the least at one k-point, among the states within 0.1 eV of the edge."], "caution": "The crystal's structure or ground state is in some doubt; see the notes after the results.", "structure": {"cell": {"a": 4.611, "b": 9.531, "c": 7.694}, "sites": [["Rb", "2a", 0, 0.1643, 0], ["Rb", "2b", 0.5, 0.0785, 0.3162], ["Sr", "2a", 0, 0.4515, 0.3424], ["Cd", "2b", 0.5, 0.3286, 0.6783], ["P", "2a", 0, 0.1988, 0.5866], ["P", "2b", 0.5, 0.4017, 0.0477]], "relaxed_in": "r²SCAN+rVV10", "starting_structure": "a calculated one from the Alexandria database"}, "values": {"electron_mass_mₑ": 0.21, "electron_masses_by_direction_mₑ": {"along a": 0.14, "along c": 0.25, "along b": 0.28}, "electron_density_of_states_mass_mₑ": 0.2, "effective_density_of_conduction_states_at_300_K_per_cm3": 2.3e+18, "conduction_bottom_at": "Γ", "distance_to_the_next_conduction_band_eV": 1.14, "hole_mass_mₑ": 1.3, "hole_masses_by_direction_mₑ": {"along c": 0.78, "along a": 1.0, "along b": 37}, "hole_density_of_states_mass_mₑ": 2.7, "effective_density_of_valence_states_at_300_K_per_cm3": 1.1e+20, "valence_top_at": "Γ", "distance_to_the_next_valence_band_eV": 0.0}, "ground_state": {"method": "r²SCAN+rVV10", "program": "dft", "energy_above_hull_meV_per_atom": 12, "magnetic_order": "none"}, "notes_on_the_results": {"notes": ["The remaining notes are on the crystal's structure and ground state.", "At its size, the gap in r²SCAN+rVV10 is typically 20 to 40% too narrow, by our tests, and can be under half the real one."]}, "run_times": {"this_property": ["r²SCAN+rVV10 single point with band energies, 6 runs (12 atoms, 72 k-points): from 6 s (bands at 40 k-points) to 37 s (bands at 320 k-points) on 16 vCPUs, summing to 2.3 min.", "r²SCAN+rVV10 single point with band energies (12 atoms, 72 k-points, bands at 1 k-point): 38 s on 4 vCPUs (Intel Xeon).", "BoltzTraP2, band interpolation and Boltzmann transport (12 atoms, 5 bands, 513 irreducible k-points): 11 s on 4 vCPUs (Intel Xeon).", "Together these used 40 vCPU-minutes."]}}